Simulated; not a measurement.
{"formula": "Cd3Al2Si3O12", "space_group": "Ia-3d", "property": "relaxed structure and formation energy", "method": {"name": "r²SCAN", "program": "dft", "known_error": "On oxides and halides in our tests, it missed measured formation enthalpies by 0.07 eV per atom and volumes by 1% on average. Its competing phases and elements may have used any of our builds. Put on one zero, their energies agreed within 0.13 meV per atom in nine of ten, but about one magnetic run in fifty ended in another state."}, "notes": ["A learned potential took the relaxation's first steps, and DFT finished it. No distortion of lower symmetry was looked for, except any that an order of spins or orbitals brings, so the crystal may be unstable against one.", "The hull is built from a list of measured and predicted phases of these elements, in the same method. Most of those were relaxed by a learned potential and then loosely by DFT, which in a few left the potential's cell as it was.", "The formation energy is relative to hcp Cd, fcc Al, diamond Si and O₂ molecules.", "Our list of phases has no other structure of this formula, so none was compared.", "The gap in r²SCAN is typically 20 to 30% too narrow, by our tests."], "values": {"formation_energy_eV_per_atom": -2.621, "energy_above_hull_meV_per_atom": 0, "cohesive_energy_eV_per_atom": 5.55, "band_gap_eV": 3.88, "gap_is_direct": false, "least_direct_gap_eV": 3.98, "density_g_per_cm3": 5.36, "volume_Å3_per_atom": 10.33, "magnetic_order": "none", "dimensions_of_bonding": 3, "is_polar": false, "nearest_neighbours_Å": {"Si–O": 1.65, "Al–O": 1.91, "Cd–O": 2.32}, "neighbours": {"Cd": "8 O (4 at 2.32 and 4 at 2.49 Å)", "Al": "6 O at 1.91 Å [AlO₆ octahedron]", "Si": "4 O at 1.65 Å [SiO₄ tetrahedron, angles 103 to 113°]", "O": "1 Si at 1.65 Å, 1 Al at 1.91 Å (Si–O–Al 136°) and 2 Cd at 2.32 and 2.49 Å"}, "shortest_distances_of_other_pairs_Å": {"Cd–Si": 2.96, "Cd–Al": 3.3, "Al–Si": 3.3, "Cd–Cd": 3.62, "Si–Si": 3.62}, "lowest_mixture_of_other_formulas": [{"formula": "CdSiO3", "space_group": "P2_1/c", "share_of_atoms": 0.75, "formation_energy_eV_per_atom": -2.365, "structure_is_from": "the Materials Project"}, {"formula": "Al2O3", "space_group": "R-3c", "share_of_atoms": 0.25, "formation_energy_eV_per_atom": -3.308, "structure_is_from": "the Materials Project"}], "energy_above_that_mixture_meV_per_atom": -20}, "measured": ["Measured: volume 10.16 Å³/atom (diffraction)."], "structure": {"cell": {"a": 11.824}, "sites": [["Cd", "24c", 0.125, 0, 0.25], ["Al", "16a", 0, 0, 0], ["Si", "24d", 0.375, 0, 0.25], ["O", "96h", 0.0379, 0.0446, 0.651]], "relaxed_in": "r²SCAN", "before_relaxation": {"source": "a calculated one from the Materials Project", "space_group": "Ia-3d", "cell": {"a": 11.974}, "sites": [["Cd", "24c", 0.125, 0, 0.25], ["Al", "16a", 0, 0, 0], ["Si", "24d", 0.375, 0, 0.25], ["O", "96h", 0.0379, 0.0437, 0.6509]]}}, "notes_on_the_results": {"notes": ["Through its 8 O, Cd shares edges with 4 Cd, 4 Al and 2 Si, and corners with 4 Si. Through its 6 O, Al shares edges with 6 Cd, and corners with 6 Si. Through its 4 O, Si shares edges with 2 Cd, and corners with 4 Cd and 4 Al.", "The relaxed crystal is itself among the listed phases, one from the Materials Project, and the Materials Project or the COD lists a sample in its space group.", "No moments survive from a start with parallel spins.", "The band gap is indirect, from a point near k = (0.67, 0.26, 0.26) to Γ. The least direct gap lies at Γ. Here k is in the reciprocal axes of the conventional cell."]}, "run_times": {"relaxation_and_ground_state": ["The learned potential PET-MAD, first guess at the structure, which DFT may not use (80 atoms): 19 s on 4 vCPUs (AMD EPYC).", "r²SCAN single point, 2 runs (80 atoms): 36 s (4×4×4 k-mesh) and 58 s (3×3×3 k-mesh, spin-polarised) on 4 vCPUs.", "r²SCAN relaxation (80 atoms, 3×3×3 k-mesh, 6 steps): 4 s on one H100 GPU.", "r²SCAN single point with band energies, 4 runs (80 atoms, 3×3×3 k-mesh): from 11 s (bands at 8 k-points) to 28 s (bands at 14 k-points) on 16 vCPUs, summing to 74 s.", "Together these used 27 vCPU-minutes and 4 s of an H100."]}}